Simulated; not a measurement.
{"property": "core-level binding energies and their shifts (XPS)", "surface": "hydroxylated β-Ga₂O₃(010), with 5.8 terminal OH and 5.8 bridging OH per nm²", "species": "What this step leaves on the surface.", "step": "First ligand exchange, on hydroxylated β-Ga₂O₃(010), with 5.8 terminal OH and 5.8 bridging OH per nm²: HfCl₄ binds at O–H and loses Cl as HCl", "equation": "O–H* + HfCl₄ → O–HfCl₃* + HCl", "notation": "A star marks what is bound to the surface.", "molecules": ["HfCl₄, hafnium tetrachloride", "HCl, hydrogen chloride"], "structure_from": "r²SCAN+rVV10 in our DFT code relaxed it, after a search with a learned potential. In that functional the step's energy is -2.04 eV, where a negative one is downhill. That doesn't show that the step occurs, and the product may have lower forms.", "series": ["Core levels after a step on several surfaces: HfCl₄ binds at X–H and loses Cl as HCl, changing the surface", "Core levels after a step on hydroxylated β-Ga₂O₃(010), with 5.8 terminal OH and 5.8 bridging OH per nm²: MCl₄ binds at O–H and loses Cl as HCl, changing the central atom M", "Core levels after a step on hydroxylated β-Ga₂O₃(010), with 5.8 terminal OH and 5.8 bridging OH per nm²: HfL₄ binds at O–H and loses L as HL, changing the ligand L"], "slab": "The slab was cut from the bulk crystal, with 6 planes, of which the lowest 2 are held. Water was split on it, at places that were sought with the learned potential PET-MAD and ranked in r²SCAN+rVV10. Its back has the same ending, which is held too. Here its cell has 88 O, 48 Ga, 31 H, Hf and 3 Cl in all, on 1.37 nm², which makes 0.73 of the added species per nm². The clean face is metastable, as a rearranged form of a slab of 168 atoms lies about 0.9 eV lower in r²SCAN+rVV10.", "definition": "A binding energy is the energy that takes one electron out of that atom's core shell, with the other electrons relaxed and the nuclei held, as in the main line of an X-ray photoelectron spectrum (XPS). It counts from the clean face's vacuum level, with the substrate's own lines held where they are on the clean face, as spectra are aligned in practice. A measured spectrum counts from the sample's Fermi level, and so lies several eV lower, so it's the distances between the lines here, the substrate's included, that compare with one. A shift is this line less the other, so that a positive one is a higher binding energy. Its initial-state part is the change in the depth of the shell's Kohn–Sham level without a hole, and its final-state part is the rest, which is negative where the hole is better screened. Satellites, multiplets and vibrations are left out.", "method": "Plane-wave PAW DFT in VASP 6.6.1, in r²SCAN, HSE06 and PBEsol, all on that one structure, with a cutoff of 450 eV, real-space projectors, Gaussian smearing of 0.05 eV, the Γ point, and the Coulomb kernel cut off across the vacuum. The PAW files are O, Ga_d, H, Hf_sv_GW and Cl_GW. Each energy is the difference of two self-consistent total energies, with and without the hole (ΔSCF). The hole is spherical and has no spin, and the rest of the core is frozen. The runs have no spin. The electron leaves the slab. Our own classical correction turns the thin slab, with a hole in every cell, into a thick solid with one hole. It treats the hole as a charge in a layered dielectric (after Komsa and Pasquarello, Phys. Rev. Lett. 110, 095505, 2013), whose permittivity is the slab's own answer to a field in r²SCAN. With a hole the bands' fillings are held, with few or no empty bands, so VASP's warnings of too few bands and of their order are expected. The energy is minimised until a step gains under 3 meV, or for at most 16 steps (twice, if those still gain over 30), in PBEsol from the ground state's orbitals, and then in each other functional from the last one's. That aims at the state which grows out of the ground state, though where the hole pulls an empty level down, electrons can drift into it. Charges are Bader's, from critic2, and count the hole's own. They're only a rough guide to a shift, since a hole makes its atom's basin swell, and the border between two atoms of one element moves easily. So a species' gain of Bader electrons overstates what the hole draws from the slab, most of all where its atom is bonded to the surface. A bond here is a distance within about 0.4 Å of the sum of two covalent radii.", "scale": "The calculation gives only differences, so each functional is made to match one measured line of each element, which no shift depends on: Hf 4f7/2 at 14.2 eV from the Fermi level in hafnium (as given by the X-Ray Data Booklet), with HSE06 made to match r²SCAN on HfCl4 gas instead; Cl 2p3/2 at 207.39 eV in HCl gas (as given by Beach, 1985); O 1s at 539.9 eV in H2O gas (as given by Ozaki et al., 2016); Ga 2p3/2 at 1116.4 eV from the Fermi level in gallium (as given by the X-Ray Data Booklet), with HSE06 made to match r²SCAN on GaMe3 gas instead. ", "known_errors": "Our lab check was on OH, water and small molecules on oxides, half of them on TiO₂. r²SCAN missed 14 measured shifts between two lines of one element in one sample by 0.30 eV on average, or 11% of their mean size (HSE06 by 0.31 eV and PBEsol by 0.29 eV), and by 1.1 at most, and had the right sign in 14 of the 14 of 0.2 eV or more. It missed 4 distances between lines of unlike elements by 0.34 eV on average, or 0.16% (HSE06 by 0.26 eV and PBEsol by 0.53 eV), and by 0.5 at most. That met our own marks. It had no case like this one, with such a species on this sort of substrate, so these values' errors may be larger. A transition metal's own line in a compound is less sure: r²SCAN missed 6 measured shifts of Ti, Cr, Fe and Co between gases by 0.45 eV on average, or 18% (HSE06 by 0.30 eV). The scale of Hf and Ga is set in a metallic crystal, and carries over to other materials less well. On such scales r²SCAN's binding energies of gases were off from measurements by -0.1 to +0.1 eV for Sn, -1.2 to -0.3 eV for Ti, -1.1 to -0.3 eV for Cr, +0.3 to +0.4 eV for Fe and +0.2 to +0.9 eV for Co (at most 0.3%), and no other element was tested. A distance between such a line and another element's has that error too, and shifts between like compounds should be surer. On the molecules by which we chose the PAW files, r²SCAN's shifts differed on average from those of all-electron PySCF, whose whole core relaxes, by 0.04 eV for Hf (2%; 3 molecules; 0.25 eV in the final-state part alone), 0.09 eV for Cl (3%; 7 molecules; 0.03 eV in the final-state part alone), 0.03 eV for O (2%; 8 molecules; 0.05 eV in the final-state part alone) and 0.04 eV for Ga (2%; 4 molecules; 0.29 eV in the final-state part alone). In tests on a few insulators and semiconductors, a line moved by 0.03 eV on average and 0.16 at most with the holes twice as far apart, at the same coverage (21 holes, in PBEsol); by 0.03 eV on average and 0.10 at most with a thicker slab (9 holes, in PBEsol); by 0.01 eV on average and 0.08 at most with a finer k-mesh (15 holes, in PBEsol); by 0.03 eV on average and 0.13 at most with a cutoff of 600 eV and exact projectors (9 holes, in r²SCAN). Between our thin slabs of one compound, the distance of the substrate's own lines from each other varies by up to about 0.4 eV (0.7 in SrTiO₃). No shift of a surface species from a free molecule was checked against measurements, and such a one also has the error of the face's vacuum level. The lines are for this coverage, and include the field of the species in the other cells. In three PBEsol tests outside metals, a quarter of the coverage moved a line by 0.14 to 0.37 eV, or 14 to 27% of the species' change to the vacuum level. A line also depends on its structure: bonds 0.02 Å shorter moved one molecule's Hf 4f by 0.22 eV.", "substrate": {"about": "Its own lines are of a hole on one atom near the clean slab's middle, which is only 6 Å under its outermost atoms, moved by their initial-state shifts to the mean of that element's atoms there.", "binding_energy_eV": {"Ga 2p3/2": {"r²SCAN": 1122.49, "HSE06": 1122.66, "PBEsol": 1122.23}, "O 1s": {"r²SCAN": 535.74, "HSE06": 535.76, "PBEsol": 535.77}}, "standard_deviation_of_those_atoms'_levels_in_r²SCAN_eV": {"Ga": 0.1, "O": 0.19}, "electronic_permittivity_in_the_slab's_middle_in_r²SCAN": 3.7, "change_of_the_vacuum_level_from_the_clean_face's_in_r²SCAN_eV": 0.71}, "lines": [{"line": "Hf 4f7/2", "atom": "Hf1", "which_is": "Hf in Cl3Hf, bonded to 3 Cl, and to 3 O of the surface", "atoms_like_it_with_itself": 1, "bond_lengths_ang": {"Cl": [2.38, 2.4, 2.44], "surface O": [2.04, 2.18, 2.19]}, "height_over_the_clean_face's_outermost_heavy_atom_ang": 0.3, "binding_energy_eV": {"r²SCAN": 22.39, "HSE06": 22.43, "PBEsol": 21.9}, "shifts": [{"from": "free HfCl4's Hf bonded to 4 Cl", "eV": {"r²SCAN": -1.88, "HSE06": -1.83, "PBEsol": -1.99}, "initial-state_part_in_r²SCAN_eV": -0.83, "final-state_part_in_r²SCAN_eV": -1.05}], "in_r²SCAN": {"bader_charge_without_and_with_the_hole_e": [2.54, 2.6], "species'_gain_of_bader_electrons_with_the_hole": 0.41, "correction_for_the_hole's_images_already_included_eV": 2.61}}, {"line": "Cl 2p3/2", "atom": "Cl2", "which_is": "Cl in Cl3Hf, bonded to Hf", "atoms_like_it_with_itself": 2, "bond_lengths_ang": {"Hf": [2.38]}, "height_over_the_clean_face's_outermost_heavy_atom_ang": 2.4, "binding_energy_eV": {"r²SCAN": 203.76, "HSE06": 203.81, "PBEsol": 203.75}, "shifts": [{"from": "free HfCl4's Cl bonded to Hf", "eV": {"r²SCAN": -2.36, "HSE06": -2.34, "PBEsol": -2.39}, "initial-state_part_in_r²SCAN_eV": -1.44, "final-state_part_in_r²SCAN_eV": -0.92}], "in_r²SCAN": {"bader_charge_without_and_with_the_hole_e": [-0.66, 0.09], "species'_gain_of_bader_electrons_with_the_hole": 0.2, "correction_for_the_hole's_images_already_included_eV": 2.82}}, {"line": "Cl 2p3/2", "atom": "Cl3", "which_is": "Cl in Cl3Hf, bonded to Hf", "atoms_like_it_with_itself": 1, "bond_lengths_ang": {"Hf": [2.44]}, "hydrogen_bonds": ["accepted from O, 2.38 Å from the H"], "height_over_the_clean_face's_outermost_heavy_atom_ang": 0.4, "binding_energy_eV": {"r²SCAN": 204.19, "HSE06": 204.23, "PBEsol": 204.13}, "shifts": [{"from": "free HfCl4's Cl bonded to Hf", "eV": {"r²SCAN": -1.94, "HSE06": -1.92, "PBEsol": -2.0}, "initial-state_part_in_r²SCAN_eV": -0.79, "final-state_part_in_r²SCAN_eV": -1.15}], "in_r²SCAN": {"bader_charge_without_and_with_the_hole_e": [-0.67, 0.04], "species'_gain_of_bader_electrons_with_the_hole": 0.21, "correction_for_the_hole's_images_already_included_eV": 2.6}}, {"line": "O 1s", "atom": "O4", "which_is": "surface O bonded to H and Ga, and to Hf of the species", "atoms_like_it_with_itself": 2, "bond_lengths_ang": {"H": [0.96], "Ga": [1.93], "species Hf": [2.18]}, "height_over_the_clean_face's_outermost_heavy_atom_ang": -0.3, "binding_energy_eV": {"r²SCAN": 537.58, "HSE06": 537.6, "PBEsol": 537.49}, "shifts": [{"from": "the substrate's own line", "eV": {"r²SCAN": 1.84, "HSE06": 1.84, "PBEsol": 1.72}, "initial-state_part_in_r²SCAN_eV": 0.97, "final-state_part_in_r²SCAN_eV": 0.87}], "in_r²SCAN": {"bader_charge_without_and_with_the_hole_e": [-1.33, -0.82], "correction_for_the_hole's_images_already_included_eV": 2.54}}, {"line": "O 1s", "atom": "O5", "which_is": "surface O bonded to 2 Ga, and to Hf of the species", "atoms_like_it_with_itself": 1, "bond_lengths_ang": {"Ga": [1.85, 1.94], "species Hf": [2.04]}, "height_over_the_clean_face's_outermost_heavy_atom_ang": -1.8, "binding_energy_eV": {"r²SCAN": 535.98, "HSE06": 536.0, "PBEsol": 536.0}, "shifts": [{"from": "the substrate's own line", "eV": {"r²SCAN": 0.24, "HSE06": 0.24, "PBEsol": 0.23}, "initial-state_part_in_r²SCAN_eV": 0.26, "final-state_part_in_r²SCAN_eV": -0.02}], "in_r²SCAN": {"bader_charge_without_and_with_the_hole_e": [-1.28, -0.78], "correction_for_the_hole's_images_already_included_eV": 2.43}}], "agreement_of_the_functionals": {"shifts_whose_sign_they_agree_on": 5, "shifts_whose_sign_they_disagree_on": 0, "their_mean_span": "0.08 eV, or 5% of the shifts' mean size"}, "clean_face's_top_atoms'_binding_energies_in_r²SCAN_eV": ["O bonded to H and Ga, 0.2 Å deep: 536.30", "O bonded to H and Ga, 0.6 Å deep: 536.90", "O bonded to H and 2 Ga, 1.7 Å deep: 536.92", "O bonded to 3 Ga, 1.9 Å deep: 535.66", "O bonded to 4 Ga, 3.3 Å deep: 535.92"], "structure": {"about": "In Å, with z along the outward normal. The atoms with lines are numbered, and the rest of the species and the slab's nearest atoms follow.", "cell_ang": [[11.595, 0.0, 0.0], [-2.913, 11.854, 0.0], [0.0, 0.0, 24.0]], "atoms": ["Hf1 0.00 0.00 0.00", "Cl2 -1.13 -0.07 2.09", "Cl3 1.62 -1.82 0.17", "O4 -1.52 -1.45 -0.58", "O5 0.15 0.23 -2.02", "Cl 1.60 1.71 0.54", "H -1.88 -1.93 0.17", "Ga 0.20 -0.81 -3.55", "Ga -2.53 -1.68 -2.21", "Ga -0.11 2.14 -2.23", "O -1.19 1.73 -0.62", "H 0.61 -3.46 -1.23", "H -2.48 0.69 -1.36", "O -2.89 0.21 -2.11", "H -1.36 2.43 0.02", "H 4.17 2.54 -0.23", "O 1.38 2.25 -3.55", "H 4.43 -1.66 0.05", "Ga 3.29 -1.71 -2.12", "O 2.98 0.20 -2.04", "H 3.48 0.71 -1.33", "O -2.87 -3.51 -2.06", "O -1.29 2.15 -3.68", "O -1.40 -1.67 -3.68", "O 1.76 -1.78 -3.53", "O 0.16 0.20 -5.10", "O 2.92 -3.57 -2.11", "O 0.16 -3.66 -2.07", "O 4.59 1.81 -0.68", "O 4.71 -1.67 -0.87"]}, "run_times": ["the ground state of a slab in VASP, in PBEsol and then r²SCAN and then HSE06, with its answer to a field (171 atoms): 5,267 s on 16 vCPUs (AMD EPYC).", "a core hole of a slab in VASP, in PBEsol and then r²SCAN and then HSE06, 5 runs (171 atoms): 2,512 to 4,583 s each on 16 vCPUs (AMD EPYC, Intel Xeon)."]}